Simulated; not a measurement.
{"formula": "CeCu2In", "space_group": "Fm-3m", "property": "relaxed structure and formation energy", "method": {"name": "r²SCAN", "program": "dft", "known_error": "On alloys and other crystals with few anions or none in our tests, it missed measured formation enthalpies by 0.05 eV per atom and volumes by 1.5% on average."}, "notes": ["A learned potential took the relaxation's first steps, and DFT finished it. No distortion of lower symmetry was looked for, except any that an order of spins or orbitals brings, so the crystal may be unstable against one.", "The hull is built from a list of measured and predicted phases of these elements, in the same method. Most of those were relaxed by a learned potential and then loosely by DFT, which in a few left the potential's cell as it was.", "In our tests the cohesive energies of 22 transition metals missed by 0.4 eV per atom on average, and a compound carries its elements' errors in proportion.", "The states at the Fermi level are averaged over about 0.1 eV.", "The formation energy is relative to fcc Ce, fcc Cu and tetragonal In.", "Our list of phases has no other structure of this formula, so none was compared.", "r²SCAN leaves the 4f electron of trivalent Ce at the Fermi level, which can make an insulator a metal. A partly filled 4f shell has several states in r²SCAN, and a calculation can end in one that is up to 0.1 eV per atom above the lowest.", "r²SCAN can give a metal moments that are too large, or that the real one lacks, and can choose the wrong order.", "The moment on Ce is the spin alone, without the orbital moment, which opposes the spin and is usually larger."], "caution": "Some of these results are doubtful; see the notes after them.", "values": {"formation_energy_eV_per_atom": -0.29, "energy_above_hull_meV_per_atom": 32, "cohesive_energy_eV_per_atom": 3.83, "band_gap_eV": 0.0, "states_at_fermi_level_per_eV_per_atom": 0.82, "unenhanced_sommerfeld_coefficient_mJ_per_K2_per_mol_of_atoms": 1.93, "density_g_per_cm3": 8.28, "volume_Å3_per_atom": 19.16, "magnetic_order": "ferromagnetic", "kind_of_order_is_decided_in_this_method": false, "net_moment_μB_per_formula_unit": 0.87, "dimensions_of_bonding": 3, "is_polar": false, "nearest_neighbours_Å": {"Ce–Cu": 2.92, "Cu–In": 2.92}, "neighbours": {"Ce": "8 Cu at 2.92 Å and 6 In at 3.37 Å", "Cu": "4 In at 2.92 Å, 4 Ce at 2.92 Å and 6 Cu at 3.37 Å", "In": "8 Cu at 2.92 Å and 6 Ce at 3.37 Å"}, "lowest_mixture_of_other_formulas": [{"formula": "CeCuIn", "space_group": "P-62m", "share_of_atoms": 0.562, "formation_energy_eV_per_atom": -0.402, "structure_is_from": "the Materials Project"}, {"formula": "CeCu5In", "space_group": "Pnma", "share_of_atoms": 0.438, "formation_energy_eV_per_atom": -0.22, "structure_is_from": "the Materials Project"}], "energy_above_that_mixture_meV_per_atom": 32}, "measured": ["Measured at an unlisted temperature: a = 6.791 Å (Takagi et al., Journal of the Physical Society of Japan 57, 1562, 1988; COD 1525369). The relaxed volume is 2.1% smaller.", "Measured: Sommerfeld coefficient 300 mJ/(K²·mol of atoms) (cubic Heusler type, approximate, heavy fermion, value at 1 K).", "Measured: Sommerfeld coefficient 300 mJ/(K²·mol of atoms) (cubic Heusler type, approximate, value at 1 K).", "Measured: band gap 0 eV (cubic Heusler type, a metal, no gap).", "Measured: volume 19.57 Å³/atom (diffraction)."], "structure": {"cell": {"a": 6.743}, "sites": [["Ce", "4a", 0, 0, 0], ["Cu", "8c", 0.25, 0.25, 0.25], ["In", "4b", 0.5, 0.5, 0.5]], "relaxed_in": "r²SCAN", "before_relaxation": {"source": "a measured one from the Crystallography Open Database", "space_group": "Fm-3m", "cell": {"a": 6.791}, "sites": [["Ce", "4a", 0, 0, 0], ["Cu", "8c", 0.25, 0.25, 0.25], ["In", "4b", 0.5, 0.5, 0.5]]}}, "notes_on_the_results": {"notes": ["Another state ties with parallel spins, which are shown by convention.", "The relaxed crystal is itself among the listed phases, one from the Materials Project, and the Materials Project or the COD lists a sample in its space group.", "The magnetic order is undecided, since the lowest states are too close to rank with confidence."]}, "run_times": {"relaxation_and_ground_state": ["r²SCAN single point, 8 runs: from 8 s (4 atoms, 9×9×9 k-mesh, light settings) to 1.7 min (16 atoms, 128 k-points, spin-polarised, light settings) on 4 vCPUs, summing to 4.2 min.", "r²SCAN single point, 2 runs (8 atoms, spin-polarised): 61 s (1,372 k-points) and 80 s (576 k-points) on 16 vCPUs (AMD EPYC).", "r²SCAN relaxation, 3 runs (4 atoms): from 9 s (8×8×8 k-mesh, 4 steps) to 45 s (8×8×8 k-mesh, spin-polarised, 5 steps) on 4 vCPUs (AMD EPYC), summing to 87 s.", "r²SCAN relaxation, 3 runs (spin-polarised): from 34 s (4 atoms, 14×14×14 k-mesh, 2 steps) to 1.9 min (8 atoms, 1,372 k-points, 5 steps) on 16 vCPUs (AMD EPYC), summing to 3.2 min.", "r²SCAN single point with band energies (4 atoms, 14×14×14 k-mesh, bands at 108 k-points, spin-polarised): 76 s on 4 vCPUs (AMD EPYC).", "Together these used 2.0 vCPU-hours."]}}